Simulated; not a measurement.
{"formula": "Ni6GeTe2", "space_group": "I4mm", "property": "magnetic moments under pressure", "method": {"name": "r²SCAN, from cells of slightly less and more volume with the shape and atoms relaxed, at 0 K", "program": "dft", "known_error": "In our tests of r²SCAN on three strongly magnetic metals, the net moment's fall with pressure was within 12% of the measured one in two of them, but three times too small in YFe₂, and in 29 crystals whose d ln m/d ln V was 1 or more, another meta-GGA found no magnetic order in half, and typically differed by a factor of two in the rest."}, "notes": ["The values leave out spin–orbit coupling."], "caution": "The crystal's structure or ground state is in some doubt; see the notes after the results.", "values": {"log_moment_slope_with_log_volume": 11.0, "hydrostatic_bulk_modulus_GPa": 121}, "structure": {"cell": {"a": 3.721, "c": 18.705}, "sites": [["Ni", "2a", 0, 0, 0], ["Ni", "2a", 0, 0, 0.3087], ["Ni", "4b", 0, 0.5, 0.0867], ["Ni", "4b", 0, 0.5, 0.4125], ["Ge", "2a", 0, 0, 0.4987], ["Te", "2a", 0, 0, 0.1742], ["Te", "2a", 0, 0, 0.8184]], "relaxed_in": "r²SCAN", "starting_structure": "a calculated one, made by putting other elements into a structure from the Materials Project or the Crystallography Open Database and relaxing it with the learned potential PET-OMat"}, "ground_state": {"method": "r²SCAN", "program": "dft", "energy_above_hull_meV_per_atom": 50, "magnetic_order": "ferromagnetic", "kind_of_order_is_decided_in_this_method": false}, "notes_on_the_results": {"notes": ["With 2% less and more volume (steps of 0.02 in ln V), and the shape and atoms relaxed, in the same magnetic order, the pressure changes by +2.56 and −2.26 GPa, which is a bulk modulus of 121 GPa. Each 1% of volume changes a by 0.42% and c by 0.16%.", "The integral of the spin density's size, which is 0.06 μB per atom, changes by −22.35% when squeezed and by +21.75% when stretched, so d ln m/d ln V is 11.03. The net moment changes by −0.102 and +0.090 μB per formula unit.", "The remaining notes are on the crystal's structure and ground state.", "The magnetic order is undecided, since the lowest states are too close to rank with confidence. DFT often gives a metal weak moments that the real one lacks, so this one's may not be real."]}, "run_times": {"this_property": ["r²SCAN relaxation in a fixed cell, 7 runs (9 atoms, 675 k-points, spin-polarised): from 14 s (2 steps) to 1.9 min (4 steps) on 16 vCPUs, summing to 6.4 min."]}}